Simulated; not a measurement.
{"formula": "MnIr3", "space_group": "Pm-3m", "property": "magnetic moments under pressure", "method": {"name": "r²SCAN, from cells of slightly less and more volume with the shape and atoms relaxed, at 0 K", "program": "dft", "known_error": "In our tests of r²SCAN on three strongly magnetic metals, the net moment's fall with pressure was within 12% of the measured one in two of them, but three times too small in YFe₂, and in 29 crystals whose d ln m/d ln V was 1 or more, another meta-GGA found no magnetic order in half, and typically differed by a factor of two in the rest."}, "notes": ["The values leave out spin–orbit coupling.", "The remaining notes are on the crystal's structure and ground state.", "r²SCAN can give a metal moments that are too large, or that the real one lacks, and can choose the wrong order."], "caution": "The crystal's structure or ground state is in some doubt; see the notes after the results.", "values": {"log_moment_slope_with_log_volume": 1.13, "hydrostatic_bulk_modulus_GPa": 285}, "structure": {"cell": {"a": 3.819}, "sites": [["Mn", "1a", 0, 0, 0], ["Ir", "3c", 0, 0.5, 0.5]], "relaxed_in": "r²SCAN", "starting_structure": "a calculated one from the Open Quantum Materials Database"}, "ground_state": {"method": "r²SCAN", "program": "dft", "energy_above_hull_meV_per_atom": 29, "magnetic_order": "antiferromagnetic"}, "notes_on_the_results": {"notes": ["With 2% less and more volume (steps of 0.02 in ln V), and the shape and atoms relaxed, in the same magnetic order, the pressure changes by +5.99 and −5.42 GPa, which is a bulk modulus of 285 GPa.", "The integral of the spin density's size, which is 1.01 μB per atom, changes by −2.33% when squeezed and by +2.21% when stretched, so d ln m/d ln V is 1.13.", "The remaining notes are on the crystal's structure and ground state.", "Another structure of this formula, one built by analogy with a form of FeIr₃, in space group I4/mmm, lies 13 meV per atom below the crystal.", "In its magnetic order, a distortion strains the crystal by up to 0.6%, which is averaged out in the structure that is given."]}, "run_times": {"this_property": ["r²SCAN relaxation in a fixed cell, 7 runs (8 atoms, 810 k-points, spin-polarised, 1 step): 9 to 20 s each on 16 vCPUs (AMD EPYC), summing to 93 s."]}}